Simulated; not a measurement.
{"formula": "V2GeC", "space_group": "P6_3/mmc", "property": "relaxed structure and ground state", "method": {"name": "rVV10", "program": "VASP 6.6.1", "in_general": "The crystal is relaxed with density functional theory in VASP, a plane-wave PAW code, using rVV10, a nonlocal van der Waals functional, with spin. DFT starts from a learned potential's guess (PET-MAD or PET-OMat) where that lies near the starting structure, and from the starting structure too where the guess goes far. A few collinear magnetic orders are tried wherever a moment survives, and the relaxation keeps the starting symmetry unless such an order lowers it. All this is at 0 K, for perfectly ordered crystals, without zero-point energy, spin–orbit coupling or a Hubbard U. VASP gives the energies, forces and stresses, and our own optimiser moves the atoms and the cell, with the stress corrected for the finite cutoff."}, "values": {"volume_Å3_per_atom": 12.16, "density_g_per_cm3": 6.37, "formation_energy_eV_per_atom": -0.402, "band_gap_eV": 0.0, "magnetic_order": "none"}, "structure": {"cell": {"a": 3.029, "c": 12.244}, "sites": [["V", "4f", "1/3", "2/3", 0.5876], ["Ge", "2c", "1/3", "2/3", 0.25], ["C", "2a", 0, 0, 0]], "relaxed_in": "rVV10", "starting_structure": "a calculated one from the Materials Project", "before_relaxation": {"space_group": "P6_3/mmc", "cell": {"a": 3.005, "c": 12.024}, "sites": [["V", "4f", "1/3", "2/3", 0.5892], ["Ge", "2c", "1/3", "2/3", 0.25], ["C", "2a", 0, 0, 0]]}}, "notes_on_the_results": {"notes": ["Relaxed V₂GeC: space group P6_3/mmc, 8 atoms in the primitive cell, 12.16 Å³ per atom, 6.37 g/cm³", "Neighbours: V has 3 C at 2.05 Å, 3 Ge at 2.65 Å and 9 V (3 at 2.77 and 6 at 3.03 Å). Ge has 6 V at 2.65 Å and 6 Ge at 3.03 Å [anticuboctahedron]. C has 6 V at 2.05 Å [CV₆ octahedron, angles 85 to 95°].", "Formation energy: −0.402 eV per atom, from bcc V (space group Im-3m), Ge (space group Fd-3m) and graphite (space group P6_3/mmc).", "Magnetism: no moments. No lower state came from starting with parallel or opposed spins.", "Band gap (rVV10): none, so it is a metal. The density of states at the Fermi level, averaged over about 0.1 eV, is 0.68 per eV per atom."]}, "run_times": {"this_calculation": ["VASP, rVV10 single point, 10 runs (8 atoms): from 29 s (363 k-points, light settings) to 99 s (676 k-points) on 16 vCPUs, summing to 9.5 min.", "VASP, rVV10 single point, 2 runs (16 atoms, 162 k-points, spin-polarised, light settings): 3.1 to 3.8 min each on 32 vCPUs.", "The learned potential PET-OMat, finite-difference Hessian to precondition DFT's relaxation, 2 runs (8 atoms): 8 to 9 s each on 4 vCPUs (Intel Xeon).", "VASP, rVV10 relaxation, 2 runs (8 atoms, 3 steps): 2.6 min (300 k-points) and 3.0 min (676 k-points) on 16 vCPUs (AMD EPYC).", "VASP, rVV10 single point with band energies (8 atoms, 676 k-points, bands at 123 k-points): 2.4 min on 16 vCPUs (AMD EPYC).", "Together these used 8.4 vCPU-hours."]}}